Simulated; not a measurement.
{"material": "amorphous SiO₂/largely crystalline HfO₂ with an oxide layer of Ho", "family": "dipole layers between amorphous silica and largely crystalline hafnia", "design": {"dopant": "Ho", "codopant": null, "share": 50}, "added_cations_1e14_per_cm2": {"Ho": 7.26}, "method": "Learned potentials made this structure. NEP89 quenched the two films, and PET-MAD relaxed them, and then, with every mass set to 25 u, melted the middle of the stack at 5000 K, held it at 3200 K for 4.5 ps, cooled it to 1400 K in 9 ps and then to 100 K, and relaxed it. r²SCAN in our DFT code at 500 eV (PAW, Γ point, dipole correction) then relaxed it for up to 12 steps, towards 0.12 eV/Å. Atoms tagged 0 stayed where the potentials put them, and those tagged 2 moved as one body. The undoped stacks' and crystalline oxides' values were calculated beforehand in our DFT code, with the same PAW files. A threshold shift is the vacuum step of a blank, which is the same stack with a layer of HfO₂, less this stack's. The learned potential is poor for open 4f shells, so it melted Y in place of Ho, and only the DFT relaxation tells the two apart. There Ho is trivalent, with its 4f electrons held in the core, so their levels are left out of the gap.", "check_against_measurements": "This method missed its check: for six elements, differences between mean shifts were 0.32 V off, where 0.25 was allowed and predicting no change gives 0.44. That supports a large change's direction, and not its size. The other quantities are unchecked. No measured shift was compared for Ho.", "limits": "There is no silicon channel, gate metal or fixed charge, and the layer was put at the interface by hand. The potentials have no explicit long-range electrostatics. PET-MAD's energies favour large dipoles more than r²SCAN's do, so it probably exaggerates differences between layers. The slab's free faces can set its gap. The melt's height is fixed by an assumed volume for each oxide, which the added thickness mostly repeats.", "note": "This is one small glass. Its step scatters from glass to glass by 0.6 to 1.2 V, depending on the layer, so only the mean of many is a prediction. A state's shares are as our DFT code divides it among the atoms, and another division would give other shares.", "caution": "Some of these results are doubtful; see the notes after them.", "zero_of_the_shifts": "The blank only adds HfO₂ to HfO₂, which should shift nothing, yet its vacuum step lies 0.26 ± 0.05 V from that of the stack with no layer, for an unknown cause. So the zero of these shifts is unsure by about that much, and those from the blank were mostly more negative than the measured ones.", "threshold_shift_of_all_cells_V": {"mean": -0.288, "standard_error": 0.065, "cells": 128, "mean_from_the_stack_with_no_layer": -0.023}, "r2SCAN": {"vacuum_step_hafnia_less_silica_eV": -0.596, "slab_gap_eV": 4.257, "highest_filled_state_shares": {"O": 0.95, "Si": 0.0, "Hf": 0.03, "Ho": 0.02}, "lowest_empty_state_shares": {"O": 0.69, "Si": 0.11, "Hf": 0.06, "Ho": 0.14}, "threshold_shift_V": -0.905, "largest_force_left_eV_per_angstrom": 0.075, "dopants": {"Ho": {"effective_coordination_number": 5.29, "oxygen_bond_angstrom": 2.218, "share_of_its_oxygens_on_Si": 0.28, "share_of_its_oxygens_on_Hf": 0.69}}, "Si_O_Si_bridges": 44, "oxygens_on_one_Si": 8, "O_O_bonds": 0}, "structure_from_the_learned_potentials": {"cell_angstrom": [10.5, 10.5, 29.0], "elements": "O Si O O O O Si O O O Si O O O Si O O Si O Si O Si O O O Si O Si Si O Si Si O O O O Si O O O O O Si O O O O O Si Si Si Si O O O O O O O O Si O O Si Si Si O O Si O Si O O Hf O Hf Hf Hf Hf O Hf O Hf Hf O O Hf O Hf O Hf O Hf O O Hf O O O Hf O Hf O O O O O O O O O O Hf O O O O O O O O O O O Hf Hf Hf O Hf O O Hf O O O O Hf O Hf O Hf O O O O O O Ho O O O Ho O O Ho Ho O O O O Ho Ho Ho Ho", "tags": "01010000100110100100010101110100001000111101111011010101101111101001001111221122122112121211222211111221222112212122211112221221111212111222212111111111111111111111", "positions_angstrom": [[2.121, 7.28, 5.123], [6.482, 9.423, 9.672], [10.264, 1.556, 7.858], [4.907, 1.575, 16.953], [2.691, 8.242, 7.612], [8.355, 8.876, 6.677], [4.831, 10.38, 6.006], [0.05, 10.174, 5.897], [7.751, 2.284, 10.878], [6.27, 8.581, 8.245], [0.687, 0.964, 6.634], [2.218, 9.15, 11.263], [1.526, 2.586, 9.73], [10.127, 7.461, 5.494], [1.221, 7.868, 11.211], [0.096, 8.623, 7.91], [5.405, 4.219, 6.273], [5.162, 4.86, 9.987], [1.073, 3.748, 7.463], [0.381, 2.865, 8.617], [3.674, 9.359, 5.428], [9.029, 3.243, 10.857], [3.021, 3.514, 5.6], [8.087, 9.344, 10.104], [0.8, 4.905, 5.139], [8.267, 5.909, 14.845], [7.304, 5.775, 13.495], [4.796, 1.178, 13.348], [0.868, 6.426, 5.706], [5.498, 3.257, 9.868], [1.425, 3.586, 5.887], [3.498, 0.993, 8.229], [4.831, 1.484, 5.532], [4.603, 10.494, 7.599], [6.141, 0.578, 9.809], [6.742, 6.724, 6.515], [9.913, 8.779, 6.447], [4.023, 2.496, 7.831], [3.348, 0.626, 9.818], [1.923, 1.232, 11.953], [7.979, 9.354, 12.758], [8.721, 4.62, 11.6], [6.857, 8.356, 6.759], [3.718, 5.217, 10.681], [3.542, 5.415, 13.448], [1.896, 3.938, 12.011], [6.238, 5.417, 11.065], [1.055, 6.288, 7.325], [2.803, 5.317, 12.055], [7.574, 5.704, 11.903], [1.317, 7.613, 8.215], [8.65, 8.63, 11.46], [0.813, 2.128, 5.484], [10.274, 8.505, 11.554], [2.126, 0.716, 7.377], [4.043, 10.43, 12.45], [5.434, 2.024, 12.1], [6.137, 9.443, 5.763], [9.62, 3.559, 9.372], [1.313, 7.23, 9.746], [2.915, 0.08, 11.267], [10.228, 2.485, 11.645], [9.271, 7.163, 14.612], [5.452, 5.758, 6.886], [6.176, 1.99, 10.632], [3.242, 7.932, 6.095], [4.287, 6.706, 6.279], [5.573, 8.71, 10.782], [4.372, 2.923, 6.288], [5.309, 5.519, 8.493], [1.298, 2.631, 11.327], [8.091, 7.126, 11.408], [6.157, 9.815, 18.116], [10.129, 8.202, 16.075], [2.652, 3.336, 21.856], [4.403, 4.75, 22.342], [4.391, 5.693, 18.5], [9.687, 3.118, 19.675], [4.402, 9.998, 22.355], [6.157, 5.862, 22.062], [6.157, 8.39, 19.774], [9.651, 3.333, 21.86], [0.902, 4.748, 22.342], [2.721, 8.263, 19.735], [8.124, 9.39, 16.168], [2.652, 0.61, 22.06], [9.619, 8.306, 19.712], [4.401, 8.624, 23.827], [9.701, 2.891, 16.161], [7.898, 3.375, 23.815], [4.313, 0.499, 18.447], [6.047, 4.367, 18.253], [9.653, 2.082, 23.444], [2.652, 8.584, 21.872], [4.399, 3.378, 23.813], [0.903, 9.996, 22.355], [9.955, 1.697, 18.027], [7.889, 7.217, 19.878], [0.88, 1.906, 20.109], [8.134, 0.357, 18.0], [1.161, 6.932, 16.061], [7.904, 4.748, 22.345], [0.902, 6.182, 23.873], [7.99, 9.758, 20.059], [4.403, 0.939, 23.872], [6.15, 3.338, 21.858], [6.15, 8.586, 21.872], [0.839, 4.416, 20.131], [7.977, 4.354, 20.193], [0.903, 0.938, 23.874], [0.905, 3.377, 23.813], [0.899, 9.729, 20.257], [2.653, 7.329, 23.451], [4.343, 4.468, 20.23], [7.908, 6.182, 23.876], [9.652, 0.605, 22.064], [6.154, 0.611, 22.062], [0.899, 7.257, 19.825], [9.662, 4.249, 17.944], [8.981, 4.514, 15.243], [2.56, 1.722, 18.188], [9.654, 5.86, 22.058], [9.651, 8.582, 21.871], [4.402, 6.183, 23.871], [6.194, 3.155, 19.784], [7.901, 9.996, 22.357], [6.153, 2.086, 23.443], [2.66, 9.721, 18.243], [2.611, 3.099, 19.789], [4.519, 1.956, 19.82], [1.256, 2.68, 15.885], [2.653, 2.087, 23.441], [4.452, 9.718, 20.198], [2.651, 5.862, 22.057], [9.59, 7.147, 17.857], [9.8, 1.818, 14.377], [0.993, 0.465, 18.692], [7.903, 0.937, 23.877], [9.654, 7.328, 23.451], [0.903, 8.624, 23.827], [6.154, 7.331, 23.453], [2.713, 4.316, 18.215], [7.898, 8.622, 23.829], [8.071, 1.598, 16.364], [3.661, 1.832, 14.272], [4.446, 7.176, 20.085], [6.001, 0.316, 14.017], [8.257, 0.34, 14.531], [7.715, 1.912, 19.29], [0.406, 9.831, 15.179], [9.89, 9.669, 18.102], [6.258, 8.268, 16.348], [5.938, 7.111, 18.121], [1.781, 6.646, 12.109], [3.496, 3.065, 16.375], [5.736, 8.829, 12.882], [4.815, 8.087, 14.731], [2.891, 7.008, 18.102], [7.313, 6.361, 16.07], [4.177, 5.217, 16.394], [7.842, 5.714, 18.23], [0.965, 5.837, 18.157], [3.2, 6.63, 15.208], [1.314, 1.11, 14.396]]}, "structure_after_r2SCAN": {"cell_angstrom": [10.5, 10.5, 29.0], "elements": "O Si O O O O Si O O O Si O O O Si O O Si O Si O Si O O O Si O Si Si O Si Si O O O O Si O O O O O Si O O O O O Si Si Si Si O O O O O O O O Si O O Si Si Si O O Si O Si O O Hf O Hf Hf Hf Hf O Hf O Hf Hf O O Hf O Hf O Hf O Hf O O Hf O O O Hf O Hf O O O O O O O O O O Hf O O O O O O O O O O O Hf Hf Hf O Hf O O Hf O O O O Hf O Hf O Hf O O O O O O Ho O O O Ho O O Ho Ho O O O O Ho Ho Ho Ho", "tags": "01010000100110100100010101110100001000111101111011010101101111101001001111221122122112121211222211111221222112212122211112221221111212111222212111111111111111111111", "positions_angstrom": [[2.121, 7.28, 5.123], [6.559, 9.381, 9.665], [10.264, 1.556, 7.858], [5.384, 1.312, 16.605], [2.691, 8.242, 7.612], [8.355, 8.876, 6.677], [4.831, 10.38, 6.006], [0.05, 10.174, 5.897], [7.873, 2.103, 10.823], [6.27, 8.581, 8.245], [0.687, 0.964, 6.634], [2.351, 9.069, 11.254], [1.545, 2.563, 9.715], [10.127, 7.461, 5.494], [1.321, 7.807, 11.212], [0.096, 8.623, 7.91], [5.405, 4.219, 6.273], [5.263, 4.832, 9.974], [1.073, 3.748, 7.463], [0.381, 2.865, 8.617], [3.674, 9.359, 5.428], [9.097, 3.127, 10.844], [3.021, 3.514, 5.6], [8.168, 9.297, 10.078], [0.8, 4.905, 5.139], [8.793, 5.716, 14.61], [7.615, 5.844, 13.414], [4.998, 1.141, 13.176], [0.868, 6.426, 5.706], [5.728, 3.267, 9.742], [1.425, 3.586, 5.887], [3.498, 0.993, 8.229], [4.831, 1.484, 5.532], [4.603, 10.494, 7.599], [6.201, 0.524, 9.725], [6.742, 6.724, 6.515], [9.913, 8.779, 6.447], [4.023, 2.496, 7.831], [3.398, 0.599, 9.801], [2.027, 1.162, 11.925], [8.072, 9.093, 12.724], [8.726, 4.447, 11.624], [6.857, 8.356, 6.759], [3.801, 5.088, 10.652], [3.748, 5.397, 13.368], [1.998, 3.858, 12.031], [6.314, 5.438, 11.058], [1.055, 6.288, 7.325], [2.911, 5.24, 12.04], [7.718, 5.668, 11.813], [1.317, 7.613, 8.215], [8.772, 8.5, 11.377], [0.813, 2.128, 5.484], [10.398, 8.512, 11.537], [2.126, 0.716, 7.377], [4.169, 10.374, 12.394], [5.48, 2.032, 11.918], [6.137, 9.443, 5.763], [9.635, 3.557, 9.371], [1.345, 7.208, 9.73], [3.01, 0.012, 11.238], [10.308, 2.398, 11.623], [9.828, 6.944, 14.378], [5.452, 5.758, 6.886], [6.295, 1.949, 10.502], [3.242, 7.932, 6.095], [4.287, 6.706, 6.279], [5.679, 8.645, 10.772], [4.372, 2.923, 6.288], [5.309, 5.519, 8.493], [1.378, 2.571, 11.329], [8.38, 6.958, 11.136], [6.722, 9.543, 17.83], [10.677, 7.956, 15.899], [3.238, 3.033, 21.582], [4.988, 4.447, 22.068], [4.97, 5.399, 18.246], [10.253, 2.83, 19.414], [4.988, 9.695, 22.081], [6.742, 5.559, 21.787], [6.716, 8.119, 19.516], [10.236, 3.03, 21.586], [1.488, 4.445, 22.068], [3.304, 7.989, 19.452], [8.668, 9.215, 15.886], [3.237, 0.307, 21.785], [10.204, 8.025, 19.463], [4.986, 8.321, 23.553], [10.136, 2.678, 15.929], [8.484, 3.072, 23.54], [4.873, 0.226, 18.115], [6.634, 4.113, 18.006], [10.238, 1.779, 23.17], [3.237, 8.281, 21.598], [4.984, 3.075, 23.538], [1.489, 9.693, 22.081], [10.471, 1.404, 17.768], [8.454, 6.955, 19.674], [1.447, 1.608, 19.819], [8.691, 0.083, 17.784], [1.612, 6.584, 15.908], [8.49, 4.445, 22.071], [1.487, 5.879, 23.598], [8.573, 9.491, 19.763], [4.988, 0.636, 23.598], [6.735, 3.035, 21.584], [6.735, 8.283, 21.598], [1.392, 4.122, 19.852], [8.561, 4.073, 19.93], [1.488, 0.635, 23.6], [1.49, 3.074, 23.538], [1.472, 9.447, 19.965], [3.238, 7.026, 23.177], [4.92, 4.169, 19.962], [8.493, 5.879, 23.601], [10.238, 0.302, 21.79], [6.74, 0.308, 21.787], [1.501, 6.972, 19.56], [10.185, 3.988, 17.67], [9.436, 4.242, 14.836], [3.106, 1.455, 17.898], [10.239, 5.557, 21.783], [10.236, 8.279, 21.596], [4.988, 5.88, 23.597], [6.761, 2.881, 19.523], [8.486, 9.693, 22.083], [6.738, 1.783, 23.168], [3.229, 9.442, 17.967], [3.174, 2.798, 19.522], [5.099, 1.672, 19.49], [1.658, 2.469, 15.707], [3.239, 1.784, 23.167], [5.026, 9.438, 19.91], [3.236, 5.56, 21.782], [10.145, 6.872, 17.671], [10.222, 1.396, 14.248], [1.549, 0.177, 18.388], [8.488, 0.634, 23.603], [10.239, 7.026, 23.177], [1.488, 8.321, 23.553], [6.74, 7.028, 23.179], [3.258, 4.061, 17.99], [8.483, 8.319, 23.554], [8.472, 1.428, 16.207], [3.913, 1.787, 14.137], [5.004, 6.885, 19.82], [6.251, 0.312, 13.762], [8.442, 0.252, 14.382], [8.269, 1.63, 19.068], [1.263, 9.478, 15.221], [10.447, 9.372, 17.825], [6.877, 7.958, 16.134], [6.524, 6.836, 17.892], [1.878, 6.553, 12.051], [3.94, 2.839, 16.165], [5.869, 8.792, 12.854], [5.258, 7.945, 14.728], [3.481, 6.741, 17.777], [7.976, 6.107, 15.946], [4.738, 4.93, 16.165], [8.414, 5.459, 18.06], [1.508, 5.548, 17.937], [3.68, 6.474, 15.237], [1.751, 0.827, 14.33]]}, "notes_on_the_results": {"known_limit": "Where our DFT code holds a lanthanide's 4f shell in the core, it uses pslibrary's PAW files with an added f projector. That projector was set by agreement with VASP, so a repeat in VASP isn't wholly independent. "}, "run_times": ["melt and quench of 2 cells with the learned potential PET-MAD, 64 runs (164 atoms): 2,412 to 5,199 s each on 4 vCPUs (AMD EPYC, Intel Xeon).", "r²SCAN relaxation in our DFT code, 128 runs (164 atoms): 117 to 1,041 s each on 16 vCPUs (AMD EPYC, Intel Xeon).", "HSE06 single point in our DFT code, 4 runs (164 atoms): 493 to 879 s each on 16 vCPUs (AMD EPYC, Intel Xeon)."]}